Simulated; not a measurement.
{"formula": "BaCo(SO4)2", "space_group": "P-1", "property": "band gap and magnetic moments under pressure", "method": {"name": "r²SCAN+U (U = 2.3 eV on Co), from cells of slightly less and more volume with the shape and atoms relaxed, at 0 K", "program": "dft", "known_error": "In our tests of r²SCAN on nine mostly stiff crystals without moments, the gap's dE/d ln V was on average 1.0 eV from the measured one and its dE/dP 7 meV per GPa, though a soft crystal's error per GPa can be many times that, and those tests say nothing of a magnet's slopes."}, "notes": ["The remaining notes are on the crystal's structure and ground state.", "The crystal's structure is within 0.1 Å of space group C2/m.", "In our tests on oxides, the gap in r²SCAN with a U missed measured ones by 0.5 eV on average, and was about as often too wide as too narrow.", "r²SCAN+U can choose the wrong magnetic order, or give one to a crystal that really has none.", "With a U, an order of the d orbitals can distort a crystal far more than it really does."], "caution": "Some of these results are doubtful; see the notes after them.", "structure": {"cell": {"a": 4.86, "b": 4.881, "c": 7.813, "alpha": 85.57, "beta": 85.09, "gamma": 65.11}, "sites": [["Ba", "1a", 0, 0, 0], ["Co", "1b", 0, 0, 0.5], ["S", "2i", 0.3742, 0.3754, 0.2905], ["O", "2i", 0.2396, 0.7107, 0.301], ["O", "2i", 0.2464, 0.2435, 0.4308], ["O", "2i", 0.2909, 0.7442, 0.6984], ["O", "2i", 0.3183, 0.3111, 0.1167]], "relaxed_in": "r²SCAN+U (U = 2.3 eV on Co)", "starting_structure": "a calculated one, made by putting other elements into a structure from the Materials Project or the Crystallography Open Database and relaxing it with the learned potential PET-OMat"}, "values": {"gap_slope_with_pressure_meV_per_GPa": null, "gap_slope_with_log_volume_eV": null, "least_direct_gap_slope_with_log_volume_eV": -0.36, "log_moment_slope_with_log_volume": 0.01, "hydrostatic_bulk_modulus_GPa": 45.1}, "ground_state": {"method": "r²SCAN+U", "program": "dft", "energy_above_hull_meV_per_atom": 19, "band_gap_eV": 3.81, "magnetic_order": "antiferromagnetic"}, "notes_on_the_results": {"notes": ["With 2% less and more volume (steps of 0.02 in ln V), and the shape and atoms relaxed, in the same magnetic order, the pressure changes by +0.91 and −0.89 GPa, which is a bulk modulus of 45.1 GPa. Each 1% of volume changes a by 0.49%, b by 0.48% and c by 0.27%, and the angles too.", "The r²SCAN+U gap changes by −7 meV when squeezed and by −7 meV when stretched. Those make no single slope, as the top of the valence bands moves to another k-point when stretched. The squeezed side alone gives a dE/d ln V of 0.34 eV and the stretched side −0.33, and neither counts as a result.", "The least direct gap changes by +7 meV when squeezed and by −8 meV when stretched, so its dE/d ln V is −0.36 eV and its dE/dP is 8.0 meV per GPa.", "The integral of the spin density's size, which is 0.25 μB per atom, changes by −0.01% when squeezed and by +0.01% when stretched, so d ln m/d ln V is 0.01.", "A slope of under 1 eV in the volume is within the method's error, so even its sign is unsure.", "The remaining notes are on the crystal's structure and ground state.", "The crystal's relaxation began in space group C2/m with 12 atoms in the primitive cell, and didn't keep that symmetry."]}, "run_times": {"this_property": ["r²SCAN+U relaxation in a fixed cell, 9 runs (24 atoms, 128 k-points, spin-polarised): from 64 s (2 steps) to 3.4 min (7 steps) on 16 vCPUs, summing to 18 min.", "r²SCAN+U single point with band energies, 3 runs (24 atoms, 128 k-points, bands at 76 k-points, spin-polarised): 44 to 56 s each on 16 vCPUs, summing to 2.6 min.", "Together these used 5.6 vCPU-hours."]}}